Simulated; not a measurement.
{"formula": "La4Pd5Au2", "space_group": "P2/m", "property": "orbital make-up of the electronic states", "method": {"name": "r²SCAN, with Löwdin's projections of the states", "program": "our DFT code", "known_error": "In our tests on 61 crystals, our DFT code and VASP agreed within 0.05 eV on a centre and 1 point on a share nine times in ten, but another choice of orbitals often changes a share by 10 to 60% of itself, and typically moves a centre by 0.1 eV, or by 0.3 for an early metal's d and 0.7 for a metal's p."}, "notes": ["Our DFT code projects the states on free atoms' orbitals, made orthogonal by Löwdin's method, and our own script averages over energy, so counts and shares are approximate.", "A shell's centre is the mean energy of the middle 80% of its filled states, over all its element's atoms, and its marks are the means around their 10% and 90% points. Its count includes its share of the bonds, so a formally empty shell has one too.", "Energies are from the Fermi level, and states are counted down to −12 eV, or −17 for La 5d. A shell may have gaps between its marks, so its centre is a mean and needn't be a level. Weight in a distant band can pull a mark far out, and the centre too.", "Densities of states are of both spins, and are converged to about 5%, except beside narrow peaks and in dips. Those at the Fermi level are averaged over about 0.1 eV, so beside a steep edge they take in its tail.", "The rest of the states lies in shells that aren't named, such as most elements' outer s, or in no orbital, as between the atoms. Most metals' empty p shells aren't projected on, so their neighbours' counts and shares take in part of that weight.", "The d shell of La is wide enough to take in part of the neighbours' states, so its weight in the filled states and at the Fermi level can be too high.", "The f shell of La is empty in the free atom, so its count is mixed in from other states, and its weight in the filled states and at the Fermi level depends much on the projection.", "These states are calculated without spin–orbit coupling, which would split Au 5d."], "structure": {"cell": {"a": 7.367, "b": 4.057, "c": 8.574, "beta": 91.46}, "sites": [["La", "2m", 0.2437, 0, 0.6207], ["La", "2m", 0.2533, 0, 0.1153], ["Pd", "1b", 0, 0.5, 0], ["Pd", "2n", 0.0245, 0.5, 0.3271], ["Pd", "2n", 0.3506, 0.5, 0.8786], ["Au", "2n", 0.4018, 0.5, 0.3608]], "relaxed_in": "r²SCAN", "starting_structure": "a calculated one from the Alexandria database"}, "values": {"filled_shells": {"La 5d": {"electrons_per_atom": 2.0, "centre_eV": -2.59, "lower_mark_eV": -5.0, "upper_mark_eV": -0.3}, "La 4f": {"electrons_per_atom": 0.2, "centre_eV": -2.52, "lower_mark_eV": -4.5, "upper_mark_eV": -0.4}, "Pd 4d": {"electrons_per_atom": 9.3, "centre_eV": -3.06, "lower_mark_eV": -4.2, "upper_mark_eV": -2.0}, "Au 5d": {"electrons_per_atom": 9.6, "centre_eV": -4.95, "lower_mark_eV": -5.7, "upper_mark_eV": -3.4}}, "states_at_the_fermi_level_per_eV_per_atom": 0.39, "mean_states_per_eV_per_atom_in_ranges_from_the_fermi_level": {"−1.5 to 0 eV": 0.39, "−0.3 to 0 eV": 0.46, "0 to 0.3 eV": 0.34, "0 to 1.5 eV": 0.65}, "shares_at_the_fermi_level_percent": {"La 5d": 51, "Pd 4d": 12, "La 4f": 5, "Au 5d": 2, "the rest": 30}, "states_at_the_fermi_level_per_eV_per_atom_of_its_element": {"La 5d": 0.56, "La 4f": 0.053, "Pd 4d": 0.1, "Au 5d": 0.048}}, "ground_state": {"method": "r²SCAN", "program": "our DFT code", "energy_above_hull_meV_per_atom": 6, "magnetic_order": "none"}, "notes_on_the_results": {"notes": ["Within 1.5 eV of the Fermi level the density of states, per eV and atom and averaged over about 0.1 eV, is highest (1.22) at the upper end of that range. Within 1.5 eV of the Fermi level it is lowest (0.19) at −1.30 eV."]}, "run_times": {"this_property": ["Our DFT code, r²SCAN single point with density of states (11 atoms, 180 k-points, 1,152-point k-mesh for the density of states): 59 s on 16 vCPUs (Intel Xeon)."]}}